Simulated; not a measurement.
{"material": "amorphous Si₀.₇Y₀.₃O₁.₈₅ on InAlAs₂", "family": "amorphous insulators on silicon, germanium and other cubic channels", "design": {"channel": "InAlAs2", "host": "Si", "guest": "Y", "share": 0.3, "nitrogen": 0}, "what": "one cell of amorphous Si₀.₇Y₀.₃O₁.₈₅", "formula": "Y12O74Si28", "method": "Quenched from the melt with the learned potential PET-MAD, which also gave the vibrations, and relaxed with its cell in r²SCAN (our DFT code). The gap with vibrations is from one snapshot, so its difference from the gap at rest is noisy. A gap is at Γ. It passes over one filled level for every 20 anions, and up to as many empty ones that are spread over fewer than ten atoms. The optical permittivity is from r²SCAN in VASP.", "check_against_measurements": {"summary": "This method failed its check, against internal photoemission from one group on 12 channels and photoemission from seven groups on silicon. Between channels, a change in the insulator's conduction edge over the channel's valence edge was 0.68 eV off (root mean square), where 0.5 was allowed and predicting no change gives 0.70. A change of insulator was 0.69 eV off for electrons, against 0.64, and 0.87 for holes, against 0.92. Without silica, both were about twice as far off as predicting no change. Against internal photoemission, the conduction edges of insulators other than silica lay 0.5 eV too low on silicon, on average, and 0.5 eV too high on germanium. Barriers for holes were 0.7 eV too high on average, and Al₂O₃'s and HfO₂'s on silicon 0.9 to 2.3 eV too high. Nine of the alloy channels weren't compared, SiGe among them. The channel's gap, which the barrier for electrons subtracts, is unchecked, as are the density, the permittivity and the bonds.", "properties": {}}, "caveats": ["By our own rule, a cell is partly crystallised if its cations' strongest Bragg peak is over half a perfect crystal's. Glassy ones have 0.15 to 0.4 of it, and some lie between.", "The hybrid's gaps of these glasses can miss those of real films by about 2 eV either way. Silica's is 9.9 eV against a measured 8.9 (Afanas'ev and Stesmans, 2000)."], "quench_ps": 13.8, "partly_crystallised": false, "density_g_cm3": 3.095, "optical_permittivity_zz": 2.581, "gap_ev": {"r2scan": 4.826, "hse06": 5.94, "dielectric_dependent_pbe0": 8.024, "dielectric_dependent_pbe0_with_vibrations": 7.589}, "cations": {"Si": {"anions_around": 4.036, "median_bond_angstrom": 1.629}, "Y": {"anions_around": 6.167, "median_bond_angstrom": 2.296}}, "largest_force_left_ev_angstrom": 0.025, "structure_from_learned_potential": {"lattice_angstrom": [[11.78, 0.0, 0.0], [0.0, 11.78, 0.0], [0.0, 0.0, 11.78]], "sites_fractional": [["O", 0.6633, 0.0199, 0.2225], ["Si", 0.398, 0.8661, 0.1306], ["O", 0.0887, 0.6269, 0.1188], ["O", 0.7774, 0.577, 0.2328], ["Si", 0.7804, 0.3446, 0.9071], ["O", 0.6235, 0.8078, 0.5367], ["Y", 0.8996, 0.6976, 0.1667], ["O", 0.0104, 0.4443, 0.1656], ["Si", 0.1384, 0.5111, 0.1989], ["O", 0.1457, 0.0801, 0.1544], ["O", 0.4961, 0.85, 0.0404], ["Si", 0.5527, 0.8007, 0.4167], ["O", 0.1813, 0.3782, 0.2652], ["Y", 0.4901, 0.9136, 0.6538], ["O", 0.7177, 0.131, 0.0364], ["O", 0.6726, 0.1994, 0.4771], ["Si", 0.8465, 0.5866, 0.8692], ["Si", 0.9453, 0.1965, 0.7626], ["O", 0.2731, 0.1759, 0.6353], ["Y", 0.1693, 0.1583, 0.3389], ["O", 0.3997, 0.5661, 0.9621], ["O", 0.0472, 0.867, 0.1456], ["O", 0.9113, 0.2381, 0.637], ["O", 0.6461, 0.3254, 0.9043], ["O", 0.2696, 0.5195, 0.1389], ["Y", 0.4429, 0.7304, 0.9132], ["O", 0.2916, 0.94, 0.0746], ["O", 0.3445, 0.9664, 0.7684], ["Y", 0.3365, 0.6327, 0.3111], ["O", 0.3298, 0.1635, 0.0472], ["O", 0.0697, 0.2493, 0.7981], ["Y", 0.8674, 0.5255, 0.3927], ["O", 0.2512, 0.3742, 0.8283], ["O", 0.8679, 0.2788, 0.419], ["O", 0.3187, 0.7828, 0.6721], ["O", 0.3972, 0.4565, 0.3449], ["O", 0.1226, 0.8944, 0.7303], ["Si", 0.2483, 0.8657, 0.7685], ["Y", 0.9534, 0.9157, 0.661], ["O", 0.847, 0.365, 0.0272], ["O", 0.0704, 0.4606, 0.7278], ["Si", 0.3497, 0.4409, 0.7485], ["Si", 0.937, 0.1968, 0.5078], ["O", 0.9096, 0.5723, 0.9944], ["Si", 0.7321, 0.2765, 0.3804], ["Si", 0.7397, 0.7252, 0.5592], ["Y", 0.6112, 0.5497, 0.3026], ["O", 0.4214, 0.3673, 0.0705], ["O", 0.9768, 0.5678, 0.5485], ["O", 0.4646, 0.2351, 0.5287], ["O", 0.4621, 0.202, 0.8352], ["Si", 0.2353, 0.0631, 0.0482], ["O", 0.6184, 0.275, 0.688], ["O", 0.7959, 0.8787, 0.8051], ["Si", 0.4131, 0.2429, 0.1257], ["Si", 0.5496, 0.3004, 0.8066], ["O", 0.5325, 0.1837, 0.1434], ["O", 0.8503, 0.8014, 0.5668], ["O", 0.3343, 0.391, 0.6229], ["Si", 0.2667, 0.6564, 0.6375], ["Si", 0.3381, 0.9147, 0.3685], ["O", 0.8274, 0.9178, 0.344], ["Si", 0.1117, 0.3779, 0.8272], ["Si", 0.0256, 0.0011, 0.1618], ["O", 0.4856, 0.5642, 0.1684], ["O", 0.5738, 0.063, 0.6265], ["O", 0.8068, 0.4599, 0.8333], ["O", 0.9368, 0.6305, 0.7737], ["O", 0.0278, 0.8926, 0.4718], ["O", 0.7477, 0.6791, 0.8967], ["O", 0.9382, 0.0622, 0.7796], ["O", 0.4487, 0.8883, 0.4582], ["Si", 0.938, 0.9689, 0.4036], ["Si", 0.3066, 0.3609, 0.3235], ["O", 0.4184, 0.9216, 0.2534], ["O", 0.066, 0.1976, 0.4765], ["O", 0.0584, 0.4117, 0.9488], ["O", 0.8956, 0.0609, 0.5026], ["O", 0.4763, 0.4188, 0.7935], ["Si", 0.3972, 0.5042, 0.0825], ["O", 0.7858, 0.8461, 0.1374], ["Si", 0.0218, 0.5783, 0.6756], ["Si", 0.3356, 0.2679, 0.5604], ["O", 0.1769, 0.0597, 0.9284], ["Si", 0.729, 0.9034, 0.2465], ["O", 0.941, 0.0481, 0.0701], ["Si", 0.7099, 0.7712, 0.7966], ["O", 0.1553, 0.5807, 0.3184], ["O", 0.6987, 0.4079, 0.3827], ["O", 0.1288, 0.6676, 0.6651], ["O", 0.7219, 0.227, 0.2525], ["Si", 0.6627, 0.1421, 0.1596], ["O", 0.2613, 0.7892, 0.8847], ["O", 0.8455, 0.2352, 0.8516], ["Y", 0.292, 0.1466, 0.8099], ["O", 0.5004, 0.6788, 0.3909], ["O", 0.9525, 0.6779, 0.3359], ["O", 0.3316, 0.7447, 0.1435], ["O", 0.2732, 0.6303, 0.5071], ["Y", 0.0952, 0.7121, 0.4405], ["O", 0.0043, 0.0362, 0.2979], ["O", 0.2718, 0.291, 0.4394], ["Si", 0.9586, 0.4463, 0.039], ["O", 0.6339, 0.8246, 0.3101], ["O", 0.3252, 0.576, 0.7347], ["Si", 0.5833, 0.191, 0.5821], ["O", 0.7165, 0.6841, 0.6889], ["O", 0.3505, 0.2487, 0.2493], ["O", 0.2555, 0.8063, 0.3633], ["Y", 0.8245, 0.0275, 0.9401], ["O", 0.7314, 0.6251, 0.4677], ["O", 0.2781, 0.0304, 0.397], ["Y", 0.1746, 0.7689, 0.0541], ["O", 0.5757, 0.8093, 0.7986]]}, "structure_after_r2scan": {"lattice_angstrom": [[11.697, -0.095, -0.029], [-0.095, 11.94, 0.001], [-0.029, 0.001, 11.67]], "sites_fractional": [["O", 0.6676, 0.0203, 0.2216], ["Si", 0.4029, 0.8779, 0.1308], ["O", 0.0925, 0.6299, 0.1183], ["O", 0.7746, 0.5766, 0.2328], ["Si", 0.78, 0.3458, 0.9051], ["O", 0.6277, 0.8073, 0.538], ["Y", 0.8957, 0.6971, 0.1641], ["O", 0.0081, 0.4506, 0.1679], ["Si", 0.1393, 0.5143, 0.1981], ["O", 0.1411, 0.08, 0.1529], ["O", 0.5042, 0.8701, 0.0425], ["Si", 0.5527, 0.7983, 0.4192], ["O", 0.1815, 0.3833, 0.2602], ["Y", 0.4937, 0.9106, 0.658], ["O", 0.7115, 0.1321, 0.0321], ["O", 0.6672, 0.1996, 0.4744], ["Si", 0.8467, 0.5857, 0.8689], ["Si", 0.9436, 0.1985, 0.7603], ["O", 0.2641, 0.1814, 0.637], ["Y", 0.1732, 0.1491, 0.3405], ["O", 0.4079, 0.5625, 0.96], ["O", 0.0448, 0.8683, 0.1412], ["O", 0.9113, 0.237, 0.6323], ["O", 0.6449, 0.3266, 0.9059], ["O", 0.2724, 0.5244, 0.1369], ["Y", 0.4502, 0.732, 0.9325], ["O", 0.2923, 0.9472, 0.0788], ["O", 0.3468, 0.9675, 0.7671], ["Y", 0.3385, 0.633, 0.3091], ["O", 0.3207, 0.1699, 0.0419], ["O", 0.0678, 0.2523, 0.7999], ["Y", 0.8699, 0.5279, 0.3912], ["O", 0.2521, 0.3792, 0.8285], ["O", 0.8673, 0.2666, 0.4115], ["O", 0.3216, 0.7836, 0.6732], ["O", 0.3977, 0.4553, 0.3429], ["O", 0.1251, 0.8895, 0.7352], ["Si", 0.2531, 0.864, 0.7709], ["Y", 0.9567, 0.9155, 0.6648], ["O", 0.8478, 0.3648, 0.0264], ["O", 0.0675, 0.4605, 0.7277], ["Si", 0.3518, 0.4428, 0.7469], ["Si", 0.9364, 0.1905, 0.504], ["O", 0.9101, 0.5707, 0.9948], ["Si", 0.7306, 0.2744, 0.3776], ["Si", 0.7418, 0.7237, 0.5606], ["Y", 0.6105, 0.5458, 0.3092], ["O", 0.4238, 0.3681, 0.0753], ["O", 0.9782, 0.57, 0.5484], ["O", 0.4597, 0.2329, 0.5322], ["O", 0.4603, 0.2036, 0.836], ["Si", 0.2312, 0.0642, 0.0466], ["O", 0.6194, 0.2722, 0.6881], ["O", 0.7973, 0.8762, 0.8066], ["Si", 0.4092, 0.2426, 0.1239], ["Si", 0.5492, 0.3007, 0.8058], ["O", 0.5232, 0.1738, 0.1406], ["O", 0.8547, 0.7981, 0.5707], ["O", 0.333, 0.3929, 0.6203], ["Si", 0.2711, 0.6574, 0.6384], ["Si", 0.3389, 0.9128, 0.3711], ["O", 0.8248, 0.9116, 0.3463], ["Si", 0.1122, 0.3798, 0.8275], ["Si", 0.0206, 0.9995, 0.1598], ["O", 0.4886, 0.5669, 0.1696], ["O", 0.5728, 0.0623, 0.6267], ["O", 0.8058, 0.4608, 0.8313], ["O", 0.9386, 0.6311, 0.7747], ["O", 0.0295, 0.8919, 0.4725], ["O", 0.7502, 0.6776, 0.8996], ["O", 0.936, 0.0655, 0.7776], ["O", 0.4476, 0.8817, 0.4622], ["Si", 0.937, 0.9644, 0.4047], ["Si", 0.3042, 0.3611, 0.3214], ["O", 0.4197, 0.9281, 0.2571], ["O", 0.0664, 0.1928, 0.4732], ["O", 0.0615, 0.4143, 0.9511], ["O", 0.8949, 0.0559, 0.5032], ["O", 0.4791, 0.4175, 0.7894], ["Si", 0.4006, 0.5038, 0.0825], ["O", 0.7821, 0.8419, 0.1377], ["Si", 0.0237, 0.5786, 0.6769], ["Si", 0.3312, 0.2699, 0.5613], ["O", 0.1732, 0.0536, 0.9256], ["Si", 0.7266, 0.9021, 0.2456], ["O", 0.9332, 0.0461, 0.0698], ["Si", 0.7109, 0.7684, 0.7996], ["O", 0.1566, 0.5815, 0.3195], ["O", 0.7053, 0.4057, 0.3839], ["O", 0.1333, 0.6656, 0.6698], ["O", 0.7115, 0.2298, 0.2479], ["Si", 0.6568, 0.1396, 0.1565], ["O", 0.2702, 0.7903, 0.8885], ["O", 0.8428, 0.2388, 0.847], ["Y", 0.2912, 0.143, 0.8095], ["O", 0.5015, 0.6763, 0.395], ["O", 0.9539, 0.6799, 0.3337], ["O", 0.3434, 0.7517, 0.133], ["O", 0.276, 0.6355, 0.5062], ["Y", 0.097, 0.7142, 0.44], ["O", 0.0017, 0.0317, 0.2974], ["O", 0.2689, 0.2909, 0.4376], ["Si", 0.9592, 0.4475, 0.0391], ["O", 0.6273, 0.8269, 0.3085], ["O", 0.3312, 0.5762, 0.7323], ["Si", 0.5804, 0.1893, 0.5823], ["O", 0.7151, 0.6826, 0.6909], ["O", 0.3455, 0.2478, 0.2483], ["O", 0.2554, 0.8056, 0.3554], ["Y", 0.8176, 0.03, 0.9355], ["O", 0.7321, 0.6252, 0.4679], ["O", 0.2786, 0.0249, 0.4057], ["Y", 0.1758, 0.7728, 0.0547], ["O", 0.5767, 0.8058, 0.805]]}, "run_times": ["r²SCAN and HSE06 on the channel's crystal in our DFT code (8 atoms): 322 s on 16 vCPUs (Intel Xeon).", "melt, quench and vibrations of the glass with PET-MAD, 6 runs (114 atoms): 1,018 to 1,078 s each on 4 vCPUs (Intel Xeon).", "r²SCAN relaxation of the glass in our DFT code, 6 runs (114 atoms): 362 to 572 s each on 16 vCPUs (AMD EPYC, Intel Xeon).", "levels of the glass in our DFT code, once with HSE06 and twice with dielectric-dependent PBE0, 6 runs (114 atoms): 192 to 746 s each on 16 vCPUs (AMD EPYC, Intel Xeon).", "melt and quench of the insulator on the channel with PET-MAD, 10 runs (251 atoms): 737 to 5,309 s each on 16 vCPUs (AMD EPYC, Intel Xeon).", "r²SCAN relaxation of the stack in our DFT code, 10 runs (251 atoms): 177 to 470 s each on 16 vCPUs (AMD EPYC, Intel Xeon)."]}